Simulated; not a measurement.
{"material": "amorphous Al₀.₈Sc₀.₂O₁.₅ on 4H-SiC", "family": "amorphous insulators on GaN and silicon carbide", "design": {"channel": "4H-SiC", "host": "Al", "guest": "Sc", "share": 0.2, "nitrogen": 0}, "what": "one cell of amorphous Al₀.₈Sc₀.₂O₁.₅", "formula": "Al40Sc10O75", "method": "Quenched from the melt with the learned potential PET-MAD, which also gave the vibrations, and relaxed with its cell in r²SCAN (our DFT code). The gap with vibrations is from one snapshot, so its difference from the gap at rest is noisy. A gap is at Γ. It passes over one filled level for every 20 anions, and up to as many empty ones that are spread over fewer than ten atoms. Our DFT code is version 0.2.0, and VASP is version 6.6.1, in our patched build r10. PET-MAD gives forces in two ways, as the gradient of its energy and by a quicker direct prediction, which needn't agree with it. This cell was quenched with the gradient, and the glasses in the method's own check against measurements with the direct forces. The optical permittivity is from r²SCAN in VASP.", "check_against_measurements": {"summary": "Barriers for holes were compared with 18 photoemission values from three groups, mostly of simple oxides on GaN. A change of insulator within one group's values was 0.63 eV off, against 1.03 eV for predicting no change, but among the metal oxides alone it was hardly better than predicting no change. Barriers for electrons failed the same check (1.6 eV off, no better than no change), and oxynitrides, the interface's own dipole and the other properties are unchecked.", "properties": {"barrier for holes": {"bar": "missed, with an error in a change of 0.63 eV, where 0.5 was allowed and predicting no change gives 1.03", "least_change_taken_as_resolved": "0.65 eV"}}, "failed": {"barrier for electrons": "an error in a change of 1.63 eV, against a bar of 0.50 and 1.60 for predicting no change"}}, "known_limit": "Against 12 measured cases on GaN and SiC, ten of this method's conduction edges were within about 0.8 eV, as often high as low. MgO's was about 3 eV too low, and that of an oxide of Al and Ti 1.5 eV too high. So a change in the barrier for electrons between insulators was no better than predicting none.", "caveats": ["By our own rule, a cell is partly crystallised if its cations' strongest Bragg peak is over half a perfect crystal's. Glassy ones have 0.15 to 0.4 of it, and some lie between.", "The hybrid's gaps of these glasses can miss those of real films by about 2 eV either way. Silica's is 9.9 eV against a measured 8.9 (Afanas'ev and Stesmans, 2000), and MgO's barriers on GaN are 2.3 eV for holes and 0.1 for electrons, against a measured 1.2 and 2.8 (Supardan and colleagues, 2019)."], "quench_ps": 13.8, "partly_crystallised": false, "density_g_cm3": 3.132, "optical_permittivity_zz": 2.992, "gap_ev": {"r2scan": 4.621, "hse06": 5.767, "dielectric_dependent_pbe0": 7.362, "dielectric_dependent_pbe0_with_vibrations": 7.096}, "cations": {"Al": {"anions_around": 4.4, "median_bond_angstrom": 1.79}, "Sc": {"anions_around": 5.8, "median_bond_angstrom": 2.137}}, "largest_force_left_ev_angstrom": 0.035, "structure_from_learned_potential": {"lattice_angstrom": [[11.312, 0.0, 0.0], [0.0, 11.312, 0.0], [0.0, 0.0, 11.312]], "sites_fractional": [["O", 0.8242, 0.7059, 0.3281], ["O", 0.2794, 0.9739, 0.2269], ["Sc", 0.1043, 0.7008, 0.067], ["O", 0.8828, 0.34, 0.2525], ["Al", 0.5766, 0.9124, 0.2971], ["O", 0.0039, 0.2496, 0.4056], ["O", 0.9547, 0.1075, 0.8139], ["Al", 0.0908, 0.1713, 0.5073], ["Al", 0.9101, 0.1389, 0.6674], ["O", 0.4455, 0.6642, 0.9726], ["O", 0.2185, 0.1425, 0.9087], ["O", 0.14, 0.3199, 0.2119], ["Al", 0.8902, 0.3273, 0.9652], ["Al", 0.1226, 0.7418, 0.4812], ["O", 0.5302, 0.4539, 0.4563], ["Al", 0.6874, 0.5026, 0.4855], ["O", 0.4325, 0.1088, 0.3943], ["Sc", 0.1636, 0.5164, 0.279], ["O", 0.609, 0.9271, 0.984], ["Al", 0.6182, 0.1421, 0.7296], ["O", 0.7529, 0.5174, 0.1141], ["O", 0.2433, 0.8053, 0.417], ["O", 0.5722, 0.3284, 0.2132], ["Al", 0.3434, 0.7428, 0.889], ["O", 0.5409, 0.0363, 0.2052], ["O", 0.6604, 0.9951, 0.399], ["Al", 0.5669, 0.742, 0.6054], ["O", 0.8092, 0.8859, 0.5407], ["O", 0.7035, 0.4621, 0.6422], ["O", 0.3578, 0.2045, 0.1858], ["O", 0.6576, 0.4725, 0.899], ["Al", 0.6869, 0.9919, 0.5544], ["Al", 0.7216, 0.867, 0.0705], ["O", 0.5322, 0.2187, 0.9938], ["O", 0.8549, 0.4666, 0.481], ["O", 0.3578, 0.5979, 0.4873], ["Al", 0.9655, 0.7517, 0.2863], ["Al", 0.663, 0.2923, 0.9127], ["O", 0.881, 0.6819, 0.5964], ["O", 0.9988, 0.821, 0.4238], ["Al", 0.7782, 0.5633, 0.9661], ["O", 0.4451, 0.8424, 0.8292], ["Al", 0.9625, 0.5521, 0.555], ["Sc", 0.6006, 0.1547, 0.3415], ["O", 0.7358, 0.8421, 0.8083], ["O", 0.6709, 0.8295, 0.2102], ["Al", 0.0025, 0.2414, 0.2444], ["O", 0.9242, 0.4776, 0.9702], ["Al", 0.3611, 0.7115, 0.3764], ["O", 0.5831, 0.1247, 0.5778], ["Al", 0.369, 0.4365, 0.4939], ["O", 0.3663, 0.4021, 0.0528], ["Al", 0.8399, 0.7461, 0.7444], ["Al", 0.7479, 0.3802, 0.1879], ["O", 0.3031, 0.3898, 0.3593], ["O", 0.7197, 0.7129, 0.0218], ["O", 0.8685, 0.2682, 0.593], ["O", 0.3868, 0.0191, 0.0121], ["O", 0.7003, 0.4892, 0.3221], ["O", 0.055, 0.6771, 0.8985], ["O", 0.4729, 0.0706, 0.7922], ["Al", 0.4598, 0.2924, 0.1048], ["Al", 0.4405, 0.3452, 0.712], ["O", 0.5775, 0.2925, 0.7669], ["O", 0.083, 0.9934, 0.9961], ["O", 0.2613, 0.6789, 0.773], ["Al", 0.392, 0.0516, 0.1631], ["Sc", 0.8107, 0.9919, 0.854], ["O", 0.4124, 0.7586, 0.6203], ["O", 0.679, 0.1205, 0.8759], ["O", 0.0425, 0.6294, 0.2318], ["Sc", 0.1233, 0.8106, 0.7895], ["Sc", 0.1839, 0.3733, 0.0139], ["O", 0.9995, 0.0515, 0.567], ["Al", 0.2413, 0.9748, 0.9628], ["Al", 0.7991, 0.7455, 0.4751], ["Al", 0.5494, 0.455, 0.3046], ["O", 0.2078, 0.1431, 0.4071], ["O", 0.4607, 0.8311, 0.3579], ["O", 0.8427, 0.9566, 0.0328], ["O", 0.5773, 0.8982, 0.6202], ["Sc", 0.3005, 0.9744, 0.391], ["O", 0.8452, 0.6182, 0.8296], ["O", 0.9466, 0.8662, 0.7448], ["Al", 0.8618, 0.3142, 0.4275], ["Al", 0.978, 0.9777, 0.1124], ["O", 0.3462, 0.039, 0.6172], ["Al", 0.3402, 0.6105, 0.6522], ["Al", 0.1887, 0.3583, 0.7157], ["O", 0.6597, 0.6697, 0.4979], ["O", 0.1094, 0.813, 0.6153], ["O", 0.5169, 0.5777, 0.2174], ["Sc", 0.3789, 0.5728, 0.1045], ["O", 0.0011, 0.8329, 0.1604], ["O", 0.3173, 0.2725, 0.7682], ["O", 0.0869, 0.5904, 0.4698], ["O", 0.1165, 0.243, 0.6416], ["O", 0.2431, 0.9557, 0.8015], ["O", 0.295, 0.6337, 0.2561], ["O", 0.2337, 0.8101, 0.9819], ["O", 0.2625, 0.4633, 0.6244], ["Al", 0.0649, 0.131, 0.9197], ["Al", 0.2581, 0.2516, 0.3005], ["Al", 0.8359, 0.387, 0.6871], ["O", 0.9698, 0.4783, 0.6937], ["Al", 0.9706, 0.895, 0.579], ["O", 0.7657, 0.068, 0.6775], ["O", 0.6154, 0.6709, 0.736], ["O", 0.7225, 0.2567, 0.3959], ["O", 0.8158, 0.3156, 0.8257], ["O", 0.7599, 0.2964, 0.0465], ["O", 0.024, 0.2577, 0.9991], ["O", 0.4133, 0.2963, 0.5647], ["Al", 0.4338, 0.1459, 0.5413], ["Al", 0.4295, 0.9135, 0.6907], ["O", 0.9852, 0.0983, 0.2012], ["O", 0.1878, 0.5375, 0.0808], ["Al", 0.6117, 0.5174, 0.7565], ["Al", 0.5323, 0.0614, 0.9452], ["Al", 0.3074, 0.1096, 0.7763], ["Al", 0.0009, 0.5368, 0.8452], ["Sc", 0.6908, 0.6456, 0.212], ["Sc", 0.5929, 0.768, 0.8911], ["O", 0.132, 0.4276, 0.848], ["O", 0.46, 0.5013, 0.7144]]}, "structure_after_r2scan": {"lattice_angstrom": [[11.521, -0.114, 0.019], [-0.114, 11.052, -0.148], [0.019, -0.148, 11.366]], "sites_fractional": [["O", 0.8284, 0.705, 0.3251], ["O", 0.2838, 0.955, 0.2278], ["Sc", 0.1059, 0.6993, 0.0664], ["O", 0.8831, 0.3262, 0.2588], ["Al", 0.5772, 0.9181, 0.3019], ["O", 0.0065, 0.2385, 0.4044], ["O", 0.958, 0.1124, 0.8122], ["Al", 0.0926, 0.1633, 0.506], ["Al", 0.9134, 0.135, 0.6664], ["O", 0.4387, 0.6651, 0.9685], ["O", 0.216, 0.1521, 0.9192], ["O", 0.1382, 0.3177, 0.2144], ["Al", 0.8898, 0.3275, 0.9577], ["Al", 0.1224, 0.7399, 0.4808], ["O", 0.5321, 0.4417, 0.4451], ["Al", 0.6908, 0.4385, 0.4717], ["O", 0.4321, 0.1121, 0.4007], ["Sc", 0.1693, 0.5134, 0.2822], ["O", 0.5988, 0.9289, 0.9914], ["Al", 0.6187, 0.1472, 0.7343], ["O", 0.7887, 0.5414, 0.117], ["O", 0.2501, 0.7989, 0.4301], ["O", 0.5429, 0.3129, 0.2256], ["Al", 0.3397, 0.7474, 0.8888], ["O", 0.5352, 0.0396, 0.211], ["O", 0.66, 0.0111, 0.3995], ["Al", 0.571, 0.7425, 0.6001], ["O", 0.807, 0.8897, 0.5314], ["O", 0.705, 0.448, 0.6355], ["O", 0.3424, 0.1924, 0.1842], ["O", 0.6629, 0.4812, 0.8992], ["Al", 0.6884, 0.9973, 0.5531], ["Al", 0.7147, 0.8747, 0.0704], ["O", 0.5316, 0.2236, 0.9984], ["O", 0.8571, 0.4608, 0.4732], ["O", 0.3683, 0.5934, 0.4904], ["Al", 0.9678, 0.7511, 0.285], ["Al", 0.6588, 0.301, 0.9186], ["O", 0.8719, 0.6843, 0.5886], ["O", 0.0075, 0.8232, 0.4206], ["Al", 0.7851, 0.5737, 0.9638], ["O", 0.445, 0.8452, 0.8299], ["Al", 0.9572, 0.554, 0.5502], ["Sc", 0.5902, 0.1697, 0.3449], ["O", 0.7289, 0.8487, 0.8151], ["O", 0.6729, 0.8384, 0.2129], ["Al", 0.0056, 0.2345, 0.2443], ["O", 0.9267, 0.48, 0.9615], ["Al", 0.3676, 0.709, 0.3849], ["O", 0.5837, 0.1295, 0.5845], ["Al", 0.3743, 0.431, 0.4938], ["O", 0.3591, 0.3964, 0.0547], ["Al", 0.8216, 0.7461, 0.739], ["Al", 0.7781, 0.4019, 0.1839], ["O", 0.296, 0.3835, 0.3668], ["O", 0.7104, 0.7174, 0.0202], ["O", 0.8793, 0.265, 0.5917], ["O", 0.3835, 0.021, 0.0115], ["O", 0.7008, 0.479, 0.3061], ["O", 0.0587, 0.6797, 0.8967], ["O", 0.4713, 0.0738, 0.7952], ["Al", 0.4452, 0.2839, 0.1086], ["Al", 0.4386, 0.3519, 0.7196], ["O", 0.5736, 0.3004, 0.7746], ["O", 0.0774, 0.9889, 0.989], ["O", 0.2605, 0.6847, 0.7694], ["Al", 0.39, 0.0406, 0.1644], ["Sc", 0.8113, 0.9972, 0.8513], ["O", 0.4209, 0.7588, 0.6237], ["O", 0.6755, 0.1236, 0.8785], ["O", 0.0557, 0.6327, 0.2369], ["Sc", 0.1176, 0.8139, 0.7886], ["Sc", 0.1824, 0.3701, 0.0084], ["O", 0.9998, 0.0458, 0.5673], ["Al", 0.237, 0.9785, 0.9672], ["Al", 0.7872, 0.7423, 0.469], ["Al", 0.5489, 0.455, 0.2942], ["O", 0.2055, 0.1326, 0.4042], ["O", 0.461, 0.8361, 0.3616], ["O", 0.8369, 0.9619, 0.0299], ["O", 0.5824, 0.9029, 0.6234], ["Sc", 0.3035, 0.9691, 0.392], ["O", 0.8486, 0.6258, 0.8292], ["O", 0.9335, 0.8681, 0.7407], ["Al", 0.8701, 0.3042, 0.4299], ["Al", 0.9726, 0.9708, 0.1041], ["O", 0.35, 0.0347, 0.6209], ["Al", 0.3452, 0.6132, 0.6539], ["Al", 0.1926, 0.3587, 0.7148], ["O", 0.6463, 0.686, 0.4789], ["O", 0.098, 0.8048, 0.6179], ["O", 0.5249, 0.5755, 0.2036], ["Sc", 0.3785, 0.5733, 0.1029], ["O", 0.9916, 0.8245, 0.1518], ["O", 0.3168, 0.2756, 0.7739], ["O", 0.0852, 0.5849, 0.4703], ["O", 0.1238, 0.2411, 0.637], ["O", 0.2376, 0.9611, 0.8068], ["O", 0.3064, 0.6258, 0.2628], ["O", 0.2344, 0.8128, 0.9863], ["O", 0.2715, 0.4632, 0.6293], ["Al", 0.0645, 0.1316, 0.9195], ["Al", 0.2519, 0.2452, 0.3009], ["Al", 0.8371, 0.384, 0.6861], ["O", 0.9654, 0.483, 0.6893], ["Al", 0.9632, 0.8862, 0.5766], ["O", 0.7662, 0.0734, 0.6786], ["O", 0.636, 0.6722, 0.7245], ["O", 0.7157, 0.2797, 0.4233], ["O", 0.8123, 0.3141, 0.8226], ["O", 0.7616, 0.3118, 0.047], ["O", 0.0178, 0.2585, 0.0015], ["O", 0.4174, 0.2975, 0.5732], ["Al", 0.4371, 0.1443, 0.5491], ["Al", 0.4383, 0.9155, 0.6918], ["O", 0.9882, 0.0888, 0.1997], ["O", 0.1906, 0.5381, 0.08], ["Al", 0.6202, 0.5144, 0.7511], ["Al", 0.5294, 0.0636, 0.9464], ["Al", 0.3083, 0.1107, 0.7831], ["Al", 0.0011, 0.5399, 0.8392], ["Sc", 0.6926, 0.6535, 0.2115], ["Sc", 0.5869, 0.7676, 0.8912], ["O", 0.1289, 0.4269, 0.8443], ["O", 0.4673, 0.5098, 0.72]]}, "run_times": ["r²SCAN and HSE06 on the channel's crystal in our DFT code (8 atoms): 8 s on 16 vCPUs (Intel Xeon).", "melt and quench of the insulator on the channel with PET-MAD, 10 runs (290 atoms): 702 to 3,995 s each on 16 vCPUs (AMD EPYC, Intel Xeon).", "r²SCAN relaxation of the stack in our DFT code, 10 runs (386 atoms): 147 to 350 s each on 16 vCPUs (AMD EPYC, Intel Xeon).", "melt, quench and vibrations of the glass with PET-MAD, on its energy's gradient, 6 runs (125 atoms): 2,497 to 2,616 s each on 4 vCPUs (Intel Xeon).", "r²SCAN relaxation of the glass in our DFT code, 6 runs (125 atoms): 159 to 371 s each on 16 vCPUs (Intel Xeon).", "levels of the glass in our DFT code, once with HSE06 and twice with dielectric-dependent PBE0, 6 runs (125 atoms): 276 to 1,041 s each on 16 vCPUs (Intel Xeon)."]}